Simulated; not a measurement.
{"formula": "CsCo2Se2", "space_group": "I4/mmm", "property": "Bader charges", "method": {"name": "r²SCAN, with Bader's analysis of the density", "program": "our DFT code", "known_error": "In our tests on over 100 crystals, our DFT code's and VASP's mean charges of an element differed by 0.01 e in the median, and by about 0.3 e at most, in perchlorates, where our DFT code's match a calculation with all the electrons."}, "notes": ["A Bader charge is not an oxidation state: in a salt it's usually smaller, and in an alloy it also counts how the atoms share the space.", "Our own script averages the atoms' charges, and gives any maximum of the density on a bond between two like atoms of a non-metal or metalloid to those atoms.", "The remaining notes are on the crystal's structure and ground state.", "r²SCAN's large moments can open a gap in a chalcogenide or pnictide of Fe, Co or Ni that is really a metal, as FeSe is, though a real gap may also be over twice as wide.", "r²SCAN can choose the wrong magnetic order, or give one to a crystal that really has none.", "r²SCAN puts the magnetic metals Cr, Fe and Co too low in energy beside many of their compounds, so this crystal's energy above the hull may be too high."], "caution": "The crystal's structure or ground state is in some doubt; see the notes after the results.", "values": {"mean_charges_e": {"Cs": 0.77, "Co": 0.56, "Se": -0.94}, "mean_basin_volumes_Å3": {"Cs": 33.3, "Co": 13.1, "Se": 28.6}}, "structure": {"cell": {"a": 3.894, "c": 15.404}, "sites": [["Cs", "2a", 0, 0, 0], ["Co", "4d", 0, 0.5, 0.25], ["Se", "4e", 0, 0, 0.3464]], "relaxed_in": "r²SCAN", "starting_structure": "a calculated one from the Materials Project"}, "ground_state": {"method": "r²SCAN", "program": "our DFT code", "energy_above_hull_meV_per_atom": 68, "magnetic_order": "antiferromagnetic"}, "notes_on_the_results": {"notes": ["The remaining notes are on the crystal's structure and ground state.", "In its magnetic order, a distortion strains the crystal by up to 0.4% and shifts atoms by up to 0.09 Å, which is averaged out in the structure that is given."]}, "run_times": {"this_property": ["Our DFT code, r²SCAN single point with Bader charges (20 atoms, 288 k-points, spin-polarised): 2.8 min on 16 vCPUs (AMD EPYC)."]}}